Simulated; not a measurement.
{"formula": "Zn2FeAl3O8", "space_group": "R-3m", "property": "surface energy and band edges", "of": {"face": "(1 0 -1 4)", "terminations": ["1.5 O (out of 2 O), with FeAl at 0.17 Å beneath it as cut", "0.5 O (out of 2 O), with Zn2Al2O4 at 1.26 Å beneath it as cut"]}, "method": {"name": "r²SCAN+U (U = 2.5 eV on Fe) on a slab", "program": "dft"}, "notes": ["The cut shares one plane's atoms unevenly between the two sides, and a face that ends in a whole plane can have very different values.", "The cut breaks 10.6 Al–O (1.91 to 1.94 Å), 5.3 Fe–O (2.01 Å) and 5.3 Zn–O (1.95 to 1.98 Å) bonds per nm², for the two new faces together.", "The slab's two sides differ, so its energy and stress are their means, and any pair of numbers is in the order of the terminations.", "With a U, the d or f electrons at a face may have several states, and no other was sought.", "The slab is bare and stoichiometric. A learned potential (PET-OMat) chose its cut.", "The remaining notes are on the crystal's structure and ground state.", "In our tests on oxides, the gap in r²SCAN with a U missed measured ones by 0.5 eV on average, and was about as often too wide as too narrow.", "r²SCAN+U can choose the wrong magnetic order, or give one to a crystal that really has none."], "caution": "Some of these results are doubtful; see the notes after them.", "structure": {"cell": {"a": 5.745, "c": 14.334}, "sites": [["Zn", "6c", 0, 0, 0.3743], ["Fe", "3a", 0, 0, 0], ["Al", "9d", 0.5, 0, 0.5], ["O", "6c", 0, 0, 0.2364], ["O", "18h", 0.1516, 0.8484, 0.0927]], "relaxed_in": "r²SCAN+U (U = 2.5 eV on Fe)", "starting_structure": "a calculated one, made by putting other elements into a structure from the Materials Project or the Crystallography Open Database and relaxing it with the learned potential PET-OMat", "slab": {"atoms": 168, "thickness_A": 17.4, "surface_cell": {"a": 5.74, "b": 16.35, "gamma": 90.0}}}, "values": {"mean_surface_energy_J_per_m2": null, "ionisation_energy_eV": null, "electron_affinity_eV": null}, "ground_state": {"method": "r²SCAN+U", "program": "dft", "energy_above_hull_meV_per_atom": 10, "magnetic_order": "antiferromagnetic"}, "notes_on_the_results": {"notes": ["As cut, the slab has an electric field inside, from a polar cut or from charge that passes between its sides, and it wasn't relaxed. Another termination of this face needn't have one. Such a field tilts a slab's levels, and makes its energy depend on its thickness. So its figures are unreliable, and none is given as a value."], "on_the_method": {"known_error": "None applies, since it gives no value."}}, "run_times": {"this_property": ["The learned potential PET-OMat, first guess at the structure, which DFT may not use (28 atoms): 9 s on 4 vCPUs (Intel Xeon).", "The learned potential PET-OMat, screening and relaxations of candidate slabs, 8 runs: from 9 s (at most 96 atoms) to 9.1 min (at most 200 atoms, 8 faces) on 16 vCPUs, summing to 22 min.", "r²SCAN+U relaxation in a fixed cell, 5 runs (spin-polarised, cell with vacuum): from 53 s (84 atoms, 6 k-points, 5 steps) to 11 min (168 atoms, 9 k-points, 7 steps) on 16 vCPUs (AMD EPYC), summing to 29 min.", "r²SCAN+U relaxation in a fixed cell (224 atoms, 14 k-points, spin-polarised, cell with vacuum, 6 steps): 22 min on 32 vCPUs (AMD EPYC).", "r²SCAN+U single point, 21 runs (spin-polarised): from 9 s (28 atoms, 80 k-points) to 26 min (168 atoms, 40 k-points, cell with vacuum) on 16 vCPUs (AMD EPYC), summing to 1.9 h.", "r²SCAN+U single point (28 atoms, 54 k-points, spin-polarised): 29 s on 4 vCPUs (AMD EPYC).", "r²SCAN+U single point, 3 runs (224 atoms, 30 k-points, spin-polarised, cell with vacuum): 13 to 77 min each on 32 vCPUs, summing to 2.0 h.", "r²SCAN+U single point, 2 runs (28 atoms, spin-polarised): 30 s (48 k-points) and 5.2 min (140 k-points) on 4 vCPUs (AMD EPYC).", "r²SCAN+U single point (28 atoms, 810 k-points, spin-polarised): 12 s on one H100 GPU.", "r²SCAN+U single point (140 atoms, 30 k-points, spin-polarised, cell with vacuum): 19 min on 32 vCPUs (AMD EPYC).", "r²SCAN+U single point (140 atoms, 10 k-points, spin-polarised, cell with vacuum): 3.6 min on 16 vCPUs (AMD EPYC).", "r²SCAN+U single point with band energies, 3 runs (spin-polarised, cell with vacuum): from 3.5 min (140 atoms, 8 k-points, bands at 18 k-points) to 12 min (168 atoms, 9 k-points, bands at 14 k-points) on 16 vCPUs (AMD EPYC), summing to 25 min.", "r²SCAN+U single point with band energies (28 atoms, 32 k-points, bands at 1 k-point, spin-polarised): 18 s on 4 vCPUs (AMD EPYC).", "r²SCAN+U single point with band energies (224 atoms, 30 k-points, bands at 14 k-points, spin-polarised, cell with vacuum): 53 min on 32 vCPUs (Intel Xeon).", "HSE06 single point with band energies (28 atoms, 32 k-points, bands at 2 k-points, spin-polarised): 47 s on 16 vCPUs (AMD EPYC).", "HSE06 single point, 3 runs (spin-polarised, cell with vacuum): from 6.1 min (84 atoms, 6 k-points) to 13 min (112 atoms, 4 k-points) on 16 vCPUs (AMD EPYC), summing to 29 min.", "HSE06 single point (140 atoms, 8 k-points, spin-polarised, cell with vacuum): 35 min on 32 vCPUs (Intel Xeon).", "r²SCAN+U relaxation in a fixed cell, 2 runs (140 atoms, spin-polarised, cell with vacuum): 7.7 min (3 k-points, 7 steps) and 25 min (14 k-points, 6 steps) on 16 vCPUs (AMD EPYC).", "r²SCAN+U relaxation in a fixed cell (140 atoms, 3 k-points, spin-polarised, cell with vacuum, 8 steps): 8 s on one H100 GPU.", "Together these used 201 vCPU-hours and 20 s of an H100.", "These runs were for 8 cuts of its faces together."]}}